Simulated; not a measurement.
{"material": "amorphous Ni₇₀B₃₀", "family": "amorphous metals", "design": {"base": "Ni", "second": "B", "second_percent": 30, "third": null, "third_percent": 0, "fourth": null, "fourth_percent": 0}, "nominal_atomic_percent": {"B": 30.0, "Ni": 70.0}, "method": "One cell of this glass, which learned potentials quenched from the melt and DFT then relaxed. One cell's values scatter about the glass's. So fast a quench leaves more disorder than a real glass has, and the composition may really crystallise or unmix. VASP then calculated the cells in r²SCAN at one k-point, without spin. A cell counts as relaxed if no force is over 0.15 eV/Å. For the moduli, our DFT code relaxed the atoms of this cell further, to a tolerance of 0.01 eV/Å, in r²SCAN at one k-point, at VASP's volume and with spin treated as in VASP. No atom moved by more than 0.04 Å. Our DFT code then relaxed the atoms again under each of six strains, at ±1%. A cell gives no moduli if an atom then moves by over 0.15 Å. One k-point is coarse for a metal, so a finer mesh could move the moduli either way. The moduli are Voigt's averages, an upper bound. Neighbours are counted within the mean of their solid-angle shells (but within 0.4 Å of the sum of their covalent radii for a pair of B or P with B, Si, P or Ge), and their means are over the atoms. The mean bond length averages each kind of bond's median. The formation energy is from the elements' crystals and molecules, whose runs had their own cutoff and k-meshes, with no correction.", "check_against_measurements": {"summary": "Against measurements on amorphous metals, this method's mean error, and its root-mean-square error in a change, were: density 3% high and 9% (31 cases); Young's modulus 9% low and 17% (58 cases, and 2 with no value). Over amorphous materials of all sorts, they were 1% high and 2% for 50 bond lengths, and 1% high and 13% for 53 coordination numbers. No formation energy or thermal conductivity was compared. Magnetisations were compared almost only for alloys rich in Fe, Co and Ni. The spins start parallel, so a dilute alloy can keep a moment here and really be no ferromagnet, as Co₄₅Y₅₅ did, with 0.12 T. Moduli for which DFT relaxed the atoms under strain, as here, weren't compared with measurements. In those that were, a learned potential proposed how the atoms shift, which relaxes them less fully, and so gives stiffer values. So this record's method is probably further below measured moduli, on average, than that comparison shows.", "properties": {"density": {"bar": "missed, with an error in a change of 9%, against a bar of 5.5% and 80% for predicting no change", "least_change_taken_as_resolved": "10%"}, "Young's modulus": {"bar": "unchecked", "least_change_taken_as_resolved": "22%"}}}, "atoms_in_the_cell": {"B": 30, "Ni": 70}, "density_g_per_cm3": 8.071, "youngs_modulus_gpa": 152.918, "mean_coordination": 11.8, "mean_bond_length_angstrom": 2.335, "formation_energy_ev_per_atom": -0.166, "bulk_modulus_gpa": 231.346, "shear_modulus_gpa": 55.013, "failures": [], "structure_from_the_learned_potential": {"cubic_cell_side_angstrom": 9.712, "positions_angstrom": {"B": [[2.478, 4.851, 4.631], [6.956, 5.969, 7.101], [4.042, 1.467, 6.522], [5.282, 0.117, 4.042], [7.129, 9.271, 7.688], [2.895, 5.945, 8.461], [2.252, 9.664, 8.541], [9.439, 1.166, 0.0], [5.507, 5.345, 0.355], [6.533, 6.155, 3.213], [0.38, 1.719, 6.439], [6.234, 1.359, 0.319], [5.076, 6.184, 6.192], [5.296, 3.524, 4.261], [2.61, 1.916, 3.529], [2.772, 2.918, 9.16], [6.531, 2.842, 7.412], [7.23, 1.2, 6.571], [8.591, 4.801, 0.13], [4.935, 2.282, 1.345], [0.951, 5.379, 2.127], [8.417, 1.652, 2.52], [8.823, 8.238, 1.681], [3.18, 7.283, 1.589], [0.336, 7.86, 7.126], [4.897, 8.253, 1.3], [1.786, 8.83, 4.207], [0.056, 4.5, 7.389], [9.076, 4.142, 4.507], [7.998, 8.491, 4.581]], "Ni": [[6.225, 8.201, 3.42], [1.69, 7.792, 8.521], [5.694, 1.932, 5.446], [9.091, 4.188, 2.479], [8.669, 5.371, 5.985], [2.96, 2.625, 1.607], [4.754, 5.477, 4.285], [7.803, 4.276, 8.046], [9.413, 9.418, 3.209], [1.001, 3.96, 0.65], [4.636, 7.991, 5.262], [1.294, 1.079, 4.801], [6.967, 7.652, 1.287], [2.149, 0.297, 2.583], [0.603, 9.089, 0.716], [3.868, 9.389, 7.543], [3.124, 9.054, 0.578], [5.9, 9.127, 9.404], [9.495, 6.141, 8.424], [2.24, 1.63, 7.291], [7.125, 6.262, 9.126], [3.432, 4.971, 6.311], [4.578, 1.91, 3.314], [1.932, 4.325, 8.097], [5.957, 3.32, 9.493], [4.312, 7.047, 9.477], [5.64, 1.108, 7.73], [0.487, 1.804, 1.927], [0.631, 5.622, 4.112], [6.765, 6.682, 5.17], [2.849, 5.477, 2.672], [1.684, 1.409, 9.685], [9.138, 2.269, 4.131], [3.791, 8.41, 3.081], [0.315, 0.141, 7.941], [8.292, 2.815, 6.231], [4.986, 6.405, 2.002], [1.324, 7.558, 2.602], [8.38, 8.42, 9.122], [7.788, 1.28, 8.58], [3.526, 7.138, 7.111], [4.196, 3.101, 7.641], [1.931, 6.265, 0.519], [1.907, 8.843, 6.266], [2.613, 6.943, 4.724], [0.151, 7.803, 5.034], [5.448, 0.295, 1.884], [3.551, 0.422, 4.917], [6.059, 4.301, 6.097], [0.125, 2.66, 8.188], [7.078, 5.083, 1.535], [4.941, 4.073, 2.262], [8.401, 2.881, 0.553], [6.736, 2.537, 2.189], [3.373, 2.937, 5.119], [7.231, 0.692, 3.797], [5.841, 7.673, 7.47], [7.926, 0.35, 1.186], [1.549, 3.527, 3.399], [5.16, 5.309, 8.076], [0.954, 3.641, 5.822], [9.294, 6.398, 1.07], [7.127, 4.394, 3.934], [6.496, 9.258, 5.738], [1.273, 6.155, 6.567], [8.158, 7.737, 6.816], [4.124, 1.411, 9.51], [3.639, 4.573, 0.18], [8.817, 0.33, 5.776], [8.384, 6.973, 3.262]]}}, "structure_relaxed_by_dft": {"cubic_cell_side_angstrom": 9.698, "positions_angstrom": {"B": [[2.508, 4.855, 4.607], [6.908, 6.002, 7.078], [4.062, 1.456, 6.515], [5.273, 0.112, 4.034], [7.146, 9.286, 7.685], [2.921, 5.897, 8.423], [2.264, 9.651, 8.499], [9.406, 1.111, 0.001], [5.476, 5.295, 0.368], [6.526, 6.12, 3.232], [0.374, 1.729, 6.45], [6.194, 1.34, 0.295], [5.104, 6.199, 6.182], [5.264, 3.53, 4.263], [2.628, 1.879, 3.566], [2.751, 2.866, 9.065], [6.523, 2.826, 7.36], [7.239, 1.227, 6.599], [8.545, 4.811, 0.11], [4.887, 2.254, 1.307], [0.96, 5.35, 2.103], [8.384, 1.824, 2.495], [8.798, 8.254, 1.718], [3.182, 7.268, 1.573], [0.332, 7.848, 7.135], [4.853, 8.231, 1.311], [1.762, 8.779, 4.203], [0.029, 4.499, 7.344], [9.074, 4.121, 4.52], [7.982, 8.442, 4.604]], "Ni": [[6.249, 8.203, 3.409], [1.683, 7.767, 8.529], [5.713, 1.972, 5.465], [9.081, 4.152, 2.483], [8.66, 5.401, 5.946], [2.936, 2.532, 1.61], [4.743, 5.464, 4.291], [7.766, 4.3, 8.017], [9.43, 9.401, 3.248], [1.024, 3.921, 0.662], [4.637, 7.993, 5.263], [1.302, 1.033, 4.85], [6.96, 7.663, 1.285], [2.134, 0.283, 2.598], [0.601, 9.056, 0.737], [3.868, 9.386, 7.488], [3.102, 9.037, 0.569], [5.831, 9.084, 9.403], [9.461, 6.142, 8.4], [2.235, 1.669, 7.28], [7.081, 6.272, 9.13], [3.431, 4.971, 6.31], [4.598, 1.894, 3.312], [1.896, 4.312, 8.084], [5.941, 3.306, 9.44], [4.277, 7.014, 9.482], [5.644, 1.08, 7.751], [0.484, 1.778, 1.924], [0.656, 5.593, 4.091], [6.766, 6.695, 5.151], [2.854, 5.504, 2.663], [1.65, 1.388, 9.667], [9.185, 2.244, 4.137], [3.792, 8.372, 3.088], [0.319, 0.144, 7.918], [8.305, 2.86, 6.204], [5.006, 6.384, 1.996], [1.314, 7.537, 2.587], [8.349, 8.443, 9.121], [7.777, 1.323, 8.583], [3.528, 7.134, 7.112], [4.232, 3.097, 7.585], [1.93, 6.22, 0.504], [1.918, 8.796, 6.27], [2.615, 6.939, 4.724], [0.151, 7.761, 5.046], [5.456, 0.269, 1.891], [3.542, 0.418, 4.915], [6.084, 4.335, 6.094], [0.106, 2.672, 8.182], [7.06, 5.055, 1.529], [4.902, 4.058, 2.246], [8.409, 2.895, 0.558], [6.672, 2.539, 2.11], [3.381, 2.939, 5.106], [7.228, 0.734, 3.766], [5.819, 7.707, 7.461], [7.904, 0.402, 1.226], [1.583, 3.526, 3.353], [5.13, 5.328, 8.066], [0.988, 3.635, 5.795], [9.248, 6.373, 1.079], [7.116, 4.331, 3.913], [6.488, 9.286, 5.728], [1.283, 6.144, 6.572], [8.141, 7.749, 6.816], [4.067, 1.386, 9.465], [3.621, 4.484, 0.169], [8.788, 0.329, 5.753], [8.375, 6.93, 3.253]]}}, "run_times": ["tight r²SCAN relaxation in our DFT code, 6 runs (100 atoms): 21 to 41 s each on 16 vCPUs (AMD EPYC, Intel Xeon).", "r²SCAN relaxations in our DFT code at a strain of each sign, 24 runs (100 atoms): 27 to 96 s each on 16 vCPUs (AMD EPYC, Intel Xeon)."]}